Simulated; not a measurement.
{"formula": "LaRhPdSn2", "space_group": "P4/nmm", "property": "band gap", "method": {"name": "HSE06, without phonons or spin–orbit coupling", "program": "dft", "known_error": "In our tests HSE06 closed several narrow gaps, of up to 0.3 eV, and an optical one of 0.75 eV. A zero can also be false where the real crystal has a lower symmetry."}, "caution": "The crystal's structure or ground state is in some doubt; see the notes after the results.", "structure": {"origin_choice": 2, "cell": {"a": 4.497, "c": 10.988}, "sites": [["La", "2c", 0.25, 0.25, 0.2439], ["Rh", "2a", 0.75, 0.25, 0], ["Pd", "2c", 0.25, 0.25, 0.6363], ["Sn", "2b", 0.75, 0.25, 0.5], ["Sn", "2c", 0.25, 0.25, 0.8755]], "relaxed_in": "r²SCAN", "starting_structure": "a calculated one from the Open Quantum Materials Database"}, "values": {"band_gap_eV": 0.0, "band_gap_with_spin_orbit_eV": null}, "ground_state": {"method": "r²SCAN", "program": "dft", "energy_above_hull_meV_per_atom": 9, "band_gap_eV": 0.0, "band_gap_with_spin_orbit_eV": 0.0, "magnetic_order": "none"}, "notes_on_the_results": {"notes": ["HSE06 with spin–orbit coupling wasn't run, since so plain a metal would have no gap with it either.", "The remaining notes are on the crystal's structure and ground state.", "The crystal lies 9 meV per atom above another structure of this formula, one from OQMD in space group P2_1/m."]}, "run_times": {"this_property": ["HSE06 single point with band energies (10 atoms, 72 k-points, bands at 8 k-points): 39 s on 16 vCPUs (AMD EPYC)."]}}